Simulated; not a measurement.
{"formula": "C14H11CdClN4S", "space_group": "P-1", "property": "spin–orbit splittings at the band edges", "method": {"name": "r²SCAN with spin–orbit coupling", "program": "dft", "known_error": "In our tests on 11 semiconductors with no atom heavier than tellurium, r²SCAN's split-off energies were typically 5% under the measured ones (in Carrier and Wei, arXiv:cond-mat/0403409), while its gaps are usually too narrow, and its spin splittings have had only one test against measurement (Sakano et al., arXiv:1205.3005)."}, "notes": ["The bands, and so the gap, were made self-consistent with spin–orbit coupling, with no atom moved.", "The crystal has an inversion, which with time reversal keeps every level twofold, so no band's spins are split.", "Coordinates of k are in the reciprocal axes of the conventional cell.", "The remaining notes are on the crystal's structure and ground state.", "The gap in r²SCAN+rVV10 is typically 20 to 30% too narrow, by our tests."], "structure": {"cell": {"a": 8.266, "b": 9.539, "c": 10.586, "alpha": 69.95, "beta": 66.72, "gamma": 87.59}, "sites": [["Cd", "2i", 0.2241, 0.117, 0.3883], ["C", "2i", 0.117, 0.0307, 0.1036], ["C", "2i", 0.1258, 0.3368, 0.8321], ["C", "2i", 0.1366, 0.4791, 0.7362], ["C", "2i", 0.1669, 0.1907, 0.0705], ["C", "2i", 0.1678, 0.3161, 0.9531], ["C", "2i", 0.1922, 0.6029, 0.7597], ["C", "2i", 0.2329, 0.5834, 0.8766], ["C", "2i", 0.2485, 0.3876, 0.1022], ["C", "2i", 0.3033, 0.4683, 0.175], ["C", "2i", 0.3477, 0.6237, 0.1239], ["C", "2i", 0.3537, 0.4402, 0.3828], ["C", "2i", 0.3746, 0.0306, 0.6585], ["C", "2i", 0.3943, 0.6855, 0.2071], ["C", "2i", 0.3967, 0.593, 0.34], ["N", "2i", 0.215, 0.2374, 0.1579], ["N", "2i", 0.2206, 0.4411, 0.975], ["N", "2i", 0.3088, 0.3794, 0.3037], ["N", "2i", 0.3179, 0.0889, 0.57], ["H", "2i", 0.0221, 1.0027, 0.8198], ["H", "2i", 0.0847, 0.239, 0.8177], ["H", "2i", 0.1023, 0.4986, 0.6433], ["H", "2i", 0.1386, 0.0098, 0.0036], ["H", "2i", 0.1947, 0.9592, 0.1574], ["H", "2i", 0.202, 0.716, 0.6842], ["H", "2i", 0.276, 0.6772, 0.8942], ["H", "2i", 0.3475, 0.6976, 0.0208], ["H", "2i", 0.3538, 0.3611, 0.4848], ["H", "2i", 0.4283, 0.8055, 0.1692], ["H", "2i", 0.429, 0.6386, 0.4088], ["S", "2i", 0.4506, 0.9517, 0.784], ["Cl", "2i", 0.1019, 0.8412, 0.464]], "relaxed_in": "r²SCAN+rVV10", "starting_structure": "a measured one from the Crystallography Open Database"}, "values": {"r²SCAN_gap_without_the_coupling_eV": 2.41, "r²SCAN_gap_with_the_coupling_eV": 2.41, "valence_top_at": "zone-boundary point k = (0.5, −0.5, 0)", "conduction_bottom_at": "zone-boundary point k = (0, 0.5, 0)", "valence_spin_splitting_meV": 0, "valence_spin_splitting_coefficient_α_eV_Å": 0, "conduction_spin_splitting_meV": 0, "conduction_spin_splitting_coefficient_α_eV_Å": 0}, "ground_state": {"method": "r²SCAN+rVV10", "program": "dft", "energy_above_hull_meV_per_atom": 223, "magnetic_order": "none"}, "notes_on_the_results": {"notes": ["Without the coupling, neither edge is a threefold level that lies clear of the other bands, so no split-off energy is given."]}, "run_times": {"this_property": ["r²SCAN single point, 2 runs (64 atoms): 10 s (18 k-points) and 28 s (64 k-points) on 16 vCPUs (AMD EPYC).", "r²SCAN single point with band energies, 3 runs (64 atoms, 18 k-points): from 16 s (bands at 15 k-points) to 31 s (bands at 68 k-points) on 16 vCPUs (AMD EPYC), summing to 67 s.", "r²SCAN+SOC single point with band energies (64 atoms, 18 k-points, with a search for the band edges over many further k-points): 32 s on 16 vCPUs (AMD EPYC).", "Together these used 37 vCPU-minutes."]}}